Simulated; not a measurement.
{"formula": "In2MoO6", "space_group": "P4_2/mnm", "property": "surface energy and band edges", "of": {"face": "(1 1 0)", "termination": "O, with 2 O at 0.64 Å beneath it as cut"}, "method": {"name": "r²SCAN on a slab, with HSE06 for the band edges that are marked so", "program": "dft", "known_error": "In our tests on ten faces, ionisation energies were on average 0.4 eV off in HSE06 and 0.8 in r²SCAN, and up to 1.1 and 1.7 too low (MgO), and seven faces' affinities 0.3 and 0.4 eV off on average, and up to 0.9 and 1.2; the surface energy is untested."}, "notes": ["The band edges are the crystal's own, and leave out the face's states in the gap.", "The cut isn't flat, but goes round some atoms.", "The cut breaks 12.3 In–O (2.13 to 2.16 Å) bonds per nm², for the two new faces together.", "The slab is bare and stoichiometric. A learned potential (PET-OMat) chose its cut and starting positions, from which r²SCAN relaxed it, with its middle held. A reconstruction may have been missed.", "The remaining notes are on the crystal's structure and ground state.", "The gap in r²SCAN is typically 20 to 30% too narrow, by our tests."], "values": {"surface_energy_J_per_m2": 0.79, "ionisation_energy_eV": 7.53, "electron_affinity_eV": 6.19, "ionisation_energy_hse06_eV": 8.27, "electron_affinity_hse06_eV": 5.95, "gap_at_face_eV": 0.98, "filled_surface_states_above_valence_top_eV": 0.36, "tensile_surface_stress_averaged_over_directions_N_per_m": 1.1, "outer_atoms_move_out_from_slab_middle_A": {"O": 0.08}}, "structure": {"cell": {"a": 4.815, "c": 9.549}, "sites": [["In", "4e", 0, 0, 0.3354], ["Mo", "2a", 0, 0, 0], ["O", "4f", 0.2827, 0.2827, 0], ["O", "8j", 0.3118, 0.3118, 0.3505]], "relaxed_in": "r²SCAN", "starting_structure": "a calculated one from the Alexandria database", "slab": {"atoms": 90, "thickness_A": 17.0, "surface_cell": {"a": 6.81, "b": 9.55, "gamma": 90.0}}}, "ground_state": {"method": "r²SCAN", "program": "dft", "energy_above_hull_meV_per_atom": 79, "magnetic_order": "none"}, "run_times": {"this_property": ["The learned potential PET-OMat, first guess at the structure, which DFT may not use (18 atoms): 9 s on 4 vCPUs (AMD EPYC).", "The learned potential PET-OMat, screening and relaxations of candidate slabs, 3 runs (at most 128 atoms): from 2.3 min (1 face) to 10 min (13 faces) on 16 vCPUs (AMD EPYC), summing to 15 min.", "r²SCAN relaxation in a fixed cell, 3 runs (54 atoms, cell with vacuum): from 63 s (6 k-points, 6 steps) to 2.2 min (8 k-points, 6 steps) on 4 vCPUs (Intel Xeon), summing to 4.7 min.", "r²SCAN single point, 6 runs: from 9 s (18 atoms, 75 k-points) to 3.7 min (54 atoms, 10 k-points, cell with vacuum) on 4 vCPUs, summing to 6.3 min.", "r²SCAN relaxation in a fixed cell, 3 runs (90 atoms, cell with vacuum): from 36 s (6 k-points, 8 steps) to 69 s (8 k-points, 7 steps) on 16 vCPUs, summing to 2.5 min.", "r²SCAN single point, 4 runs (cell with vacuum): from 22 s (54 atoms, 6 k-points) to 89 s (90 atoms, 10 k-points) on 16 vCPUs (Intel Xeon), summing to 3.6 min.", "r²SCAN single point, 2 runs (54 atoms, cell with vacuum): 39 s (4 k-points) and 45 s (6 k-points) on 4 vCPUs (Intel Xeon).", "r²SCAN single point with band energies, 3 runs (90 atoms, cell with vacuum): from 62 s (9 k-points, bands at 14 k-points) to 98 s (15 k-points, bands at 18 k-points) on 16 vCPUs (Intel Xeon), summing to 4.2 min.", "r²SCAN single point with band energies, 2 runs (18 atoms, bands at 1 k-point): 11 s (75 k-points) and 14 s (64 k-points) on 4 vCPUs (Intel Xeon).", "HSE06 single point (18 atoms, 64 k-points): 20 s on 16 vCPUs (AMD EPYC).", "HSE06 single point, 3 runs (54 atoms, cell with vacuum): from 69 s (4 k-points) to 2.7 min (6 k-points) on 16 vCPUs (Intel Xeon), summing to 6.5 min.", "Together these used 9.4 vCPU-hours.", "These runs were for 3 cuts of its faces together."]}}